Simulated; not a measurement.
{"formula": "Sr2ZnP2", "space_group": "Cmc2_1", "property": "quasiparticle band gap", "method": {"name": "G₀W₀ from r²SCAN, without phonons or spin–orbit coupling, but for the values that name the coupling", "program": "dft", "known_error": "In our tests on 44 semiconductors without heavy atoms, none an oxide, G₀W₀ from r²SCAN missed the measured band gap by 0.15 eV on average, and was more often too wide."}, "notes": ["For the gap with spin–orbit coupling, each band edge is moved as the coupling moves it in r²SCAN.", "The DFT code gives the quasiparticle levels, and our own scripts extrapolate them in plane waves and k-points and interpolate them onto a denser mesh of k-points.", "Coordinates of k are in the reciprocal axes of the conventional cell."], "values": {"band_gap_eV": 1.72, "gap_type": "direct", "valence_top_at": "Γ", "conduction_bottom_at": "Γ", "least_direct_gap_eV": 1.72, "numerical_error_eV": 0.05, "quasiparticle_weight_at_valence_top": 0.76, "quasiparticle_weight_at_conduction_bottom": 0.78, "gap_between_the_same_states_in_r²SCAN_eV": 1.22, "gap_between_the_same_states_with_bare_exchange_eV": 6.4, "band_gap_with_spin_orbit_eV": 1.72, "least_direct_gap_with_spin_orbit_eV": 1.72}, "structure": {"cell": {"a": 4.197, "b": 16.093, "c": 7.395}, "sites": [["Sr", "4a", 0, 0.0348, 0], ["Sr", "4a", 0, 0.2064, 0.3281], ["Zn", "4a", 0, 0.4054, 0.1412], ["P", "4a", 0, 0.165, 0.7215], ["P", "4a", 0, 0.4385, 0.7982]], "relaxed_in": "r²SCAN+rVV10", "starting_structure": "a calculated one from the Alexandria database"}, "ground_state": {"method": "r²SCAN+rVV10", "program": "dft", "energy_above_hull_meV_per_atom": 0, "band_gap_eV": 1.14, "magnetic_order": "none"}, "notes_on_the_results": {"notes": ["G₀W₀ starts from r²SCAN without rVV10, whose gap on this structure is 1.17 eV.", "In r²SCAN+rVV10 the conduction-band bottom lies elsewhere, at the zone-boundary point k = (0, 1, 0). G₀W₀ puts the band there 0.09 eV above its own bottom.", "On 80 k-points, with the screening and the empty bands cut off at 100 eV, G₀W₀'s gap is an unconverged 1.66 eV. Extrapolating the mesh, from 36 and 80 points, changes that by 0.00 eV. Extrapolating the basis, by runs with harder PAW files and cutoffs of up to 260 eV on a coarser mesh, and by a remainder that is fitted to higher cutoffs in small cells, changes it by +0.06 eV. The numerical error is about ±0.05 eV, mostly from the basis.", "Spin–orbit coupling changes r²SCAN's gap by under 0.02 eV."]}, "run_times": {"this_property": ["G₀W₀@r²SCAN quasiparticle energies with their ground state, 3 runs (10 atoms): from 26 s (36 k-points, 609 bands, 100 eV screening cutoff) to 93 s (80 k-points, 609 bands, 100 eV screening cutoff) on 16 vCPUs (AMD EPYC), summing to 2.7 min.", "G₀W₀@r²SCAN quasiparticle energies with their ground state, 3 runs (10 atoms, 4 k-points): from 13 s (609 bands, 100 eV screening cutoff) to 36 s (1,252 bands, 165 eV screening cutoff) on 4 vCPUs (AMD EPYC), summing to 67 s.", "r²SCAN+rVV10 single point with band energies (10 atoms, 48 k-points, bands at 29 k-points): 16 s on 4 vCPUs (AMD EPYC).", "r²SCAN single point, 2 runs (10 atoms): 15 s (160 k-points) and 18 s (48 k-points) on 4 vCPUs (AMD EPYC).", "r²SCAN single point with band energies, 2 runs (10 atoms, 48 k-points): 11 s (bands at 8 k-points) and 24 s (bands at 66 k-points) on 4 vCPUs (AMD EPYC).", "r²SCAN+SOC single point with band energies (10 atoms, 48 k-points, with a search for the band edges over many further k-points): 14 s on 16 vCPUs (AMD EPYC).", "Together these used 57 vCPU-minutes."]}}